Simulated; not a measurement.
{"formula": "Ta6W2Mo", "space_group": "C2/m", "property": "orbital make-up of the electronic states", "method": {"name": "r²SCAN, with Löwdin's projections of the states", "program": "our DFT code", "known_error": "In our tests on 61 crystals, our DFT code and VASP agreed within 0.05 eV on a centre and 1 point on a share nine times in ten, but another choice of orbitals often changes a share by 10 to 60% of itself, and typically moves a centre by 0.1 eV, or by 0.3 for an early metal's d and 0.7 for a metal's p."}, "notes": ["Our DFT code projects the states on free atoms' orbitals, made orthogonal by Löwdin's method, and our own script averages over energy, so counts and shares are approximate.", "A shell's centre is the mean energy of the middle 80% of its filled states, over all its element's atoms, and its marks are the means around their 10% and 90% points. Its count includes its share of the bonds, so a formally empty shell has one too.", "Energies are from the Fermi level, and states are counted down to −17 eV. A shell may have gaps between its marks, so its centre is a mean and needn't be a level. Weight in a distant band can pull a mark far out, and the centre too.", "Densities of states are of both spins, and are converged to about 5%, except beside narrow peaks and in dips. Those at the Fermi level are averaged over about 0.1 eV, so beside a steep edge they take in its tail.", "The rest of the states lies in shells that aren't named, such as most elements' outer s, or in no orbital, as between the atoms. Most metals' empty p shells aren't projected on, so their neighbours' counts and shares take in part of that weight.", "These states are calculated without spin–orbit coupling, which would split Ta 5d and W 5d."], "structure": {"cell": {"a": 10.229, "b": 3.245, "c": 9.778, "beta": 107.54}, "sites": [["Ta", "4i", 0.0085, 0, 0.3326], ["Ta", "4i", 0.3308, 0, 0.4371], ["Ta", "4i", 0.336, 0, 0.1109], ["W", "4i", 0.3333, 0, 0.7832], ["Mo", "2a", 0, 0, 0]], "relaxed_in": "r²SCAN", "starting_structure": "a calculated one from the Alexandria database"}, "values": {"filled_shells": {"Ta 5d": {"electrons_per_atom": 4.0, "centre_eV": -1.95, "lower_mark_eV": -4.1, "upper_mark_eV": -0.4}, "W 5d": {"electrons_per_atom": 5.0, "centre_eV": -2.11, "lower_mark_eV": -4.1, "upper_mark_eV": -0.6}, "Mo 4d": {"electrons_per_atom": 5.3, "centre_eV": -2.15, "lower_mark_eV": -4.1, "upper_mark_eV": -0.6}}, "states_at_the_fermi_level_per_eV_per_atom": 0.84, "mean_states_per_eV_per_atom_in_ranges_from_the_fermi_level": {"−1.5 to 0 eV": 1.26, "−0.3 to 0 eV": 1.01, "0 to 0.3 eV": 0.75, "0 to 1.5 eV": 0.47}, "shares_at_the_fermi_level_percent": {"Ta 5d": 65, "W 5d": 13, "Mo 4d": 7, "the rest": 16}, "states_at_the_fermi_level_per_eV_per_atom_of_its_element": {"Ta 5d": 0.82, "W 5d": 0.5, "Mo 4d": 0.5}}, "ground_state": {"method": "r²SCAN", "program": "our DFT code", "energy_above_hull_meV_per_atom": 41, "magnetic_order": "none"}, "notes_on_the_results": {"notes": ["Within 1.5 eV of the Fermi level the density of states, per eV and atom and averaged over about 0.1 eV, is highest (1.48) at −0.75 eV. It stays above half of that from −2.33 to +0.18 eV, which reaches beyond those 1.5 eV. Within 1.5 eV of the Fermi level it is lowest (0.34) at +1.15 eV."]}, "run_times": {"this_property": ["Our DFT code, r²SCAN single point with density of states (9 atoms, 12×12×12 k-mesh, 22×22×22 k-mesh for the density of states): 3.5 min on 16 vCPUs (AMD EPYC)."]}}